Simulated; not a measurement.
{"formula": "Sc3NiC4", "space_group": "Immm", "property": "Raman spectrum", "method": {"name": "harmonic modes at Γ, from force constants by perturbation theory in r²SCAN", "program": "The DFT code, with our own scripts for the modes and their symmetries", "known_error": "In our tests on 8 metals, half of 23 measured Raman lines were met within 2.1%, but three were 13 to 15% off."}, "notes": ["Only a few kinds of bond are examined in naming a mode's motion, so it may also stretch others.", "The lines' areas aren't calculated.", "The k-points can move a metal's low modes far: in our tests a denser mesh raised one by half in one metal, and made a large imaginary one real in another."], "caution": "Some of these results are doubtful; see the notes after them.", "values": {"lines_allowed_by_symmetry": 9, "strongest_line_cm-1": null, "strongest_line_percent_of_area": null, "strongest_line_efficiency_1e-9_per_cm_per_sr": null, "total_efficiency_1e-9_per_cm_per_sr": null, "lines": [{"frequency_cm-1": 242, "symmetry": "B2g", "kinetic_energy_and_motion": "Sc 91%"}, {"frequency_cm-1": 301, "symmetry": "B3g", "kinetic_energy_and_motion": "Sc 78%, C 22%"}, {"frequency_cm-1": 302, "symmetry": "Ag", "kinetic_energy_and_motion": "Sc 99%"}, {"frequency_cm-1": 378, "symmetry": "B2g", "kinetic_energy_and_motion": "C 91%; shifts C₂ groups"}, {"frequency_cm-1": 410, "symmetry": "B3g", "kinetic_energy_and_motion": "C 80%, Sc 20%; shifts C₂ groups"}, {"frequency_cm-1": 457, "symmetry": "B1g", "kinetic_energy_and_motion": "C 100%; turns C₂ groups"}, {"frequency_cm-1": 552, "symmetry": "Ag", "kinetic_energy_and_motion": "C 99%; shifts C₂ groups"}, {"frequency_cm-1": 627, "symmetry": "B3g", "kinetic_energy_and_motion": "C 98%; turns C₂ groups"}, {"frequency_cm-1": 1042, "symmetry": "Ag", "kinetic_energy_and_motion": "C 100%; stretches C–C"}], "optical_modes_by_where_symmetry_allows_them": {"Raman": "3Ag + B1g + 2B2g + 3B3g", "infrared": "4B1u + 4B2u + 3B3u", "neither Raman nor infrared": "Au"}}, "structure": {"cell": {"a": 3.446, "b": 4.353, "c": 11.843}, "sites": [["Sc", "2a", 0, 0, 0], ["Sc", "4j", 0.5, 0, 0.3126], ["Ni", "2c", 0.5, 0.5, 0], ["C", "8l", 0, 0.3329, 0.3759]], "relaxed_in": "r²SCAN", "starting_structure": "a calculated one from the Materials Project"}, "ground_state": {"method": "r²SCAN", "program": "dft", "energy_above_hull_meV_per_atom": 0, "magnetic_order": "none"}, "notes_on_the_results": {"notes": ["In r²SCAN the crystal has no gap, so any laser would be in resonance.", "A separate calculation of its harmonic spectrum, by frozen waves, found no imaginary mode at its own wavevectors."]}, "run_times": {"this_property": ["r²SCAN DFPT Γ-point phonons with their ground state (8 atoms, 1,125 k-points): 6.3 min on 16 vCPUs (AMD EPYC)."]}}